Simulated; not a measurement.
{"formula": "Y(HCO2)3", "space_group": "R3m", "property": "lattice thermal conductivity", "of": {"temperature_K": 600}, "method": {"name": "the phonons' Boltzmann equation with three-phonon, four-phonon and isotope scattering, and wave-like tunnelling between branches, on forces from r²SCAN", "program": "The DFT code, phono3py 4.13 and FourPhonon 1.3, with our own scripts for the force constants", "known_error": "In our tests near 300 K, some in PBEsol, crystals that were too anharmonic for this method or had imaginary modes came out at 0.3 to 4 times the measured value."}, "notes": ["The crystal is taken as perfectly ordered, and any mixing of its elements on one kind of site, as in a solid solution, would usually lower the conductivity, and greatly if their masses differ widely.", "An element's sites are numbered in the order in which the structure lists them.", "Wavevectors q are in the reciprocal axes of the conventional cell. After ≡ comes the shortest equivalent one.", "The remaining notes are on the crystal's structure and ground state.", "The gap in r²SCAN is typically 20 to 30% too narrow, by our tests."], "caution": "Some of these results are doubtful; see the notes after them.", "values": {"conductivity_W_per_m_K": null}, "structure": {"cell": {"a": 10.361, "c": 3.963}, "sites": [["Y", "3a", 0, 0, 0], ["H", "9b", 0.1612, 0.8388, 0.4754], ["C", "9b", 0.1796, 0.8204, 0.2119], ["O", "9b", 0.1315, 0.8685, 0.9831], ["O", "9b", 0.2492, 0.7508, 0.1608]], "relaxed_in": "r²SCAN", "starting_structure": "a calculated one from the Materials Project"}, "ground_state": {"method": "r²SCAN", "program": "dft", "energy_above_hull_meV_per_atom": 129, "magnetic_order": "none"}, "notes_on_the_results": {"notes": ["The conductivity isn't settled, since the calculation gives its phonons a mean width of 56.8% of their frequencies, counting none as over 100%, which is too wide for the method, whose limit is 8%. That width may be the method's error, since the crystal has stiff bonds, with phonons up to 3066 cm⁻¹, and where such bonds swing, as in a molecular ion, this method can overstate four-phonon scattering. Without four-phonon scattering, whose calculated rates are unsure once they are so high, the mean width would be 3.2%. The fitted force constants give no imaginary phonon.", "The solution itself came to 1.52 W/(m K), as a mean over directions. That and the figures below may be far off, and count as no values. In our tests, crystals that were too anharmonic mostly came out at 0.4 to 0.9 times their measured conductivities, but CuI at 4 times. The force constants were fitted to the forces in 108 randomly displaced supercells, with Born charges found by perturbation theory with r²SCAN.", "By direction, the solution came to 1.15 W/(m K) in the plane of a and b, and 2.26 along c.", "The heat capacity is 3.15 MJ/(m³ K). In displacements as large as classical thermal motion's, the cubic forces are 19% of the harmonic ones. The strongest bonds set that figure, which says little of a loosely held atom. Over all the modes, most of which carry little heat, the phonons' widths are on average 56.8% of their frequencies, and would be 3.2% without four-phonon scattering. Four-phonon collisions make 52% of the scattering of those that carry the heat.", "Half of the heat is carried by phonons below 55 cm⁻¹, and nine tenths below 122, in a spectrum that reaches 3066 and whose widest gap runs from 1694 to 3062. Half is carried by free paths of over 5.2 nm, in modes that hold 0.31% of the heat capacity. Half is carried by phonons that are faster than 3.5 km/s, and half by those that live longer than 1.4 ps. These medians follow whichever modes still carry the heat, so more scattering can raise them.", "By frequency, in steps of 25 cm⁻¹ from zero, the shares of the heat are 6, 26, 41, 12, 5, 2, 2, 1 and 0%, with 5% above 225. By branch, counted from the lowest at each wavevector, the first 6 carry 29, 32, 28, 2, 1 and 0%, and the other 33 together 6%.", "These are the 8 modes with the largest shares of the heat on this mesh of 825 wavevectors, each with its number of equivalent wavevectors, its frequency, speed and lifetime, and their joint share: branch 3 at q = (1/5, 0, 0), ×6, 52 cm⁻¹, 6.5 km/s, 1.9 ps, 8.0%; branch 2 at q = (1/5, 0, 0), ×6, 26 cm⁻¹, 3.5 km/s, 5.8 ps, 7.2%; branch 1 at q = (1/5, 0, 0), ×6, 25 cm⁻¹, 3.5 km/s, 5.2 ps, 6.2%; branch 3 at q = (1/5, 0, 1/11), ×6, 68 cm⁻¹, 5.9 km/s, 1.6 ps, 4.8%; branch 3 at q = (0, 1/5, 1/11), ×6, 72 cm⁻¹, 6.2 km/s, 1.2 ps, 4.1%; branch 3 at q = (0, 0, 1/11), ×2, 52 cm⁻¹, 6.5 km/s, 2.3 ps, 3.8%; branch 1 at q = (1/5, 0, 1/11), ×6, 40 cm⁻¹, 3.8 km/s, 2.5 ps, 3.2%; branch 1 at q = (0, 1/5, 1/11), ×6, 30 cm⁻¹, 2.9 km/s, 4.1 ps, 3.1%. The modes nearest Γ also stand for the longer waves that the mesh misses, so their shares, and those of the lowest frequencies, depend on the mesh. The four-phonon rates are sampled at random, so the lifetime and share of a mode that is scattered mostly that way can be far off.", "It would be 67% higher without four-phonon scattering, the same with one isotope of each element, and 1% higher by relaxation times. Tunnelling between modes gives 72% of it, or 1.1 W/(m K), which is left out of the shares of the heat above. Our own correction for the longest sound waves, which phono3py's mesh samples poorly, gives 5% of the conductivity. In grains of 100 nm, whose walls scatter every phonon, it is 1.49 W/(m K), or 98% as much. That includes 1.1 W/(m K) of tunnelling, which was calculated again with the walls' scattering added to the modes' widths. Of the heat in those grains, tunnelling aside, half is carried below 59 cm⁻¹ and nine tenths below 131, and the lowest three branches carry 89%. With tunnelling, the conductivity within such a grain is 1.12 W/(m K) along a, 1.12 along b and 2.23 along c. Tunnelling isn't calculated again for the mean values without four-phonon scattering and with one isotope of each element, but is held at 1.1 W/(m K).", "By the fitted force constants, the lowest optical mode at Γ is 145 cm⁻¹, moving the atoms mostly perpendicular to c, with 92% of its kinetic energy on O (74% on O1 and 19% on O2); and the lowest mode of the waves that double the cell, at q = (0, 1/2, 1) ≡ (1/2, 1/2, 0), is 79 cm⁻¹, with 62% of its kinetic energy on Y and 30% on O (16% on O2 and 15% on O1). A mode can be low because its atoms are heavy, so these shares needn't show which atom is held most loosely.", "At 600 K its phonons are strongly damped. Heat then also shifts their frequencies, which is left out, and can change the value by a third or more. The widths and the four-phonon share may be too high, and the conductivity too low, since the crystal has stiff bonds, with phonons up to 3066 cm⁻¹, and where such bonds swing, as in a molecular ion, this method can overstate four-phonon scattering. Hydrogen's zero-point motion is large, and its effect on the force constants is left out. In our test, r²SCAN gave LiH 1.5 times its measured conductivity, and NaH 3 times a pressed pellet's.", "A separate calculation of its harmonic spectrum, by frozen waves, found no imaginary mode at its own wavevectors."]}, "run_times": {"this_property": ["Drawing of randomly displaced supercells: 3 s on 4 vCPUs (AMD EPYC).", "r²SCAN single point, 78 runs: from 7 s (39 atoms, 2×2×2 k-mesh) to 15 s (65 atoms, 6 k-points) on 4 vCPUs (AMD EPYC), summing to 14 min.", "r²SCAN single point, 34 runs (65 atoms): from 6 s to 11 s (both of those: 2×2×2 k-mesh) on 16 vCPUs (AMD EPYC), summing to 4.5 min.", "r²SCAN DFPT permittivity and Born charges with their ground state (13 atoms, 112 k-points, further k-points of its own for the field's response): 8 s on 16 vCPUs (AMD EPYC).", "phono3py and FourPhonon, phonon Boltzmann transport with three-phonon scattering and randomly sampled four-phonon processes, after a fit of force constants to given forces (13 atoms, 825 three-phonon q-points): 3.1 min on 16 vCPUs (AMD EPYC).", "Together these used 3.0 vCPU-hours."]}}